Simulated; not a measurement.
{"formula": "Cs2CdCl4", "space_group": "I4/mmm", "property": "electric field gradients and quadrupole couplings", "method": {"name": "r²SCAN+rVV10", "program": "dft", "known_error": "In our tests on 74 crystals, 83 quadrupole couplings of various elements lay typically 10% from the measured ones, and within 25% four times in five, though small ones can be far off."}, "notes": ["The gradients are for atoms at rest. Vzz is the tensor's principal value of largest size. A coupling is the size of eQVzz/h, for the isotope's tabulated quadrupole moment Q (Stone, IAEA, INDC(NDS)-0833, 2021). A site's number counts its element's sites in the structure's order.", "The remaining notes are on the crystal's structure and ground state.", "The gap of a halide in r²SCAN+rVV10 is typically 25 to 35% too narrow, by our tests."], "caution": "The crystal's structure or ground state is in some doubt; see the notes after the results.", "structure": {"cell": {"a": 5.232, "c": 16.853}, "sites": [["Cs", "4e", 0, 0, 0.358], ["Cd", "2a", 0, 0, 0], ["Cl", "4c", 0, 0.5, 0], ["Cl", "4e", 0, 0, 0.1545]], "relaxed_in": "r²SCAN+rVV10", "starting_structure": "a measured one from the Crystallography Open Database"}, "values": {"sites": {"Cs": {"Vzz_1e21_V_per_m2": -1.15, "asymmetry": 0.0, "isotope": "133Cs", "quadrupole_coupling_size_MHz": 0.095, "highest_NQR_line_MHz": 0.02}, "Cd": {"Vzz_1e21_V_per_m2": -3.98, "asymmetry": 0.0}, "Cl1": {"Vzz_1e21_V_per_m2": 11.0, "asymmetry": 0.1, "Vzz_axis": "at right angles to c (towards a neighbouring Cd)", "isotope": "35Cl", "quadrupole_coupling_size_MHz": 21.8, "highest_NQR_line_MHz": 10.9}, "Cl2": {"Vzz_1e21_V_per_m2": 7.25, "asymmetry": 0.0, "Vzz_axis": "along c (towards a neighbouring Cd)", "isotope": "35Cl", "quadrupole_coupling_size_MHz": 14.3, "highest_NQR_line_MHz": 7.16}}}, "ground_state": {"method": "r²SCAN+rVV10", "program": "dft", "energy_above_hull_meV_per_atom": 0, "magnetic_order": "none"}, "notes_on_the_results": {"notes": ["By Löwdin's projections, Cl1's p orbital along the axis of Vzz holds 1.81 electrons, and the two across it 1.88 each on average; Cl2's p orbital along the axis of Vzz holds 1.80 electrons, and the two across it 1.88 each on average. These counts move charge from anions to cations, so they compare only between sites with like neighbours, and to about 0.03 electron. In our tests an imbalance of under 0.2 electron followed the gradient poorly.", "The remaining notes are on the crystal's structure and ground state.", "Learned potentials relaxed some other structures of this formula and put them higher, and DFT didn't calculate them, so one may still be lower."]}, "run_times": {"this_property": ["r²SCAN+rVV10 single point with electric field gradients (7 atoms, 147 k-points): 9 s on 4 vCPUs (AMD EPYC).", "r²SCAN+rVV10 single point (7 atoms, 147 k-points): 10 s on 4 vCPUs (AMD EPYC).", "Together these used 76 vCPU-seconds."]}}